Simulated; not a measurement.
{"material": "amorphous Si₆₁La₃₉ oxynitride with 17% N", "nominal_atomic_percent": {"La": 14.64, "N": 10.62, "O": 51.84, "Si": 22.9}, "how_its_cells_were_made": "The learned potential PET-MAD-S 1.6 cooled 6 melts of about 100 atoms (starting temperature 3400 to 4200 K) at 75 to 92 K/ps, with its pressure corrected to DFT's, to 45% of their starting temperature, and then to 300 K in a few ps. VASP, in r²SCAN+rVV10 without spin, then relaxed each glass's atoms and volume at 0 K. Springs kept the hot anions from pairing. So fast a quench leaves more disorder than a real glass has, and the composition may really crystallise or unmix.", "cell": "Number 3 of 6. One cell's values scatter about the glass's.", "atoms_in_the_cell": {"La": 15, "N": 11, "O": 52, "Si": 23}, "structure": {"method": "A learned potential's quench, last relaxed in r²SCAN+rVV10 by our DFT code.", "cubic_cell_side_angstrom": 11.297, "positions_angstrom": {"La": [[5.15, 10.27, 4.82], [8.61, 7.84, 8.67], [4.08, 8.61, 9.75], [1.64, 4.29, 4.8], [2.74, 3.14, 0.42], [7.41, 0.3, 8.98], [1.52, 0.29, 4.33], [5.39, 6.83, 6.57], [0.73, 10.05, 10.17], [2.39, 1.58, 8.01], [9.2, 5.36, 3.94], [10.84, 8.56, 5.3], [8.85, 4.06, 7.61], [0.61, 6.24, 0.56], [8.14, 1.27, 3.98]], "N": [[7.54, 1.13, 1.37], [9.62, 5.03, 1.47], [5.68, 1.96, 10.7], [1.78, 7.61, 2.16], [11.18, 6.14, 4.99], [7.74, 10.12, 4.49], [6.23, 5.9, 4.44], [0.51, 4.45, 7.14], [7.99, 5.98, 10.54], [1.9, 7.86, 10.07], [10.45, 3.43, 9.29]], "O": [[11.08, 3.75, 3.3], [4.13, 8.97, 0.67], [1.84, 10.21, 1.21], [3.13, 1.13, 10.26], [8.37, 9.17, 1.89], [3.98, 5.32, 7.46], [6.85, 8.74, 6.75], [9.45, 2.71, 5.72], [8.86, 9.52, 10.55], [4.28, 0.2, 1.0], [0.96, 7.16, 7.3], [9.23, 1.28, 10.39], [9.26, 9.52, 6.92], [7.38, 3.49, 4.1], [0.37, 5.79, 9.48], [5.28, 10.81, 9.77], [5.82, 3.94, 6.24], [2.92, 1.96, 3.1], [9.96, 11.07, 1.05], [2.91, 6.04, 4.14], [10.91, 8.73, 0.96], [3.94, 8.83, 6.68], [10.16, 0.33, 5.08], [10.83, 8.31, 9.1], [0.44, 0.94, 9.47], [7.24, 2.67, 8.71], [7.22, 6.1, 1.94], [2.58, 5.23, 1.55], [9.93, 2.2, 1.62], [8.95, 7.72, 3.98], [5.14, 2.63, 1.79], [3.19, 3.06, 6.27], [4.65, 2.8, 8.3], [2.41, 10.28, 8.37], [3.52, 10.19, 3.17], [3.35, 0.03, 6.11], [5.64, 4.59, 9.91], [5.48, 1.12, 3.96], [1.93, 3.6, 9.46], [4.58, 6.71, 2.26], [9.74, 6.31, 7.23], [7.22, 0.04, 6.72], [4.65, 3.67, 3.99], [0.33, 9.75, 3.33], [1.44, 9.74, 5.9], [6.36, 8.27, 3.28], [5.84, 7.25, 9.35], [7.17, 5.72, 8.0], [7.3, 3.77, 0.7], [0.7, 1.63, 6.25], [0.58, 3.71, 0.74], [9.76, 1.23, 7.81]], "Si": [[4.58, 0.62, 10.74], [7.86, 9.92, 6.2], [10.4, 1.79, 9.28], [10.38, 1.47, 6.22], [2.76, 9.93, 6.82], [2.99, 6.47, 2.59], [6.63, 5.85, 9.56], [11.26, 5.95, 6.65], [8.06, 5.24, 0.75], [5.84, 3.06, 9.41], [6.04, 6.67, 2.94], [6.04, 4.24, 4.62], [9.09, 1.13, 0.75], [10.62, 3.67, 1.75], [0.95, 9.03, 2.04], [7.91, 8.82, 3.42], [3.52, 10.14, 1.55], [4.52, 2.22, 3.26], [4.36, 3.84, 7.02], [6.51, 2.37, 0.9], [0.57, 4.25, 8.83], [9.42, 9.55, 0.76], [0.82, 7.31, 8.93]]}}, "density": {"method": "The volume that VASP's r²SCAN+rVV10 gave after the learned potential's quench.", "known_error": "It was 4% from the measured density (root mean square) in 45 oxide glasses and dense films.", "g_per_cm3": 4.28}, "thermal_conductivity": {"method": "Calculated by the harmonic theory of Allen and Feldman, in r²SCAN+rVV10 without spin, by our plane-wave PAW DFT code. That relaxed the cell's atoms again at its volume, to 0.003 eV/Å, and found its force constants by perturbation theory, at 500 eV and Γ. They were interpolated to 4×4×4 wavevectors, with the long-ranged forces of the Born charges. A mode's diffusivity sums its couplings to the others by the heat flux, and we gave that sum's delta function a Gaussian's standard deviation of 1.3 meV, which is four spacings of the lower half of the modes. The modes have Bose–Einstein statistics, and the structure is frozen at every temperature. Anharmonicity, the long free paths of sound waves, any electrons' heat and a film's interfaces are left out.", "known_error": "It usually reads low, and it failed its check on films. For about 55 bulk oxide glasses at room temperature, it gave a median 0.8 of the measured value, and 0.65 to 1.1 for eight in ten. About a quarter of those were measured as diffusivities, which we multiplied by our own heat capacities. For 19 oxide and nitride films the median was 0.8 too, but that range was 0.5 to 1.6, and it predicted the changes between one laboratory's films no better than assuming none. In–Zn and In–Ga–Zn oxides read 0.45 to 0.75, and no oxide of Hf or Zr could be checked. Other temperatures are nearly unchecked, and the cold values can be much lower still, as Si₃N₄'s was at 100 K.", "at_300_k_w_per_m_k": 0.633, "along_x_y_and_z_at_300_k_w_per_m_k": [0.611, 0.661, 0.627], "by_temperature_w_per_m_k": {"100 K": 0.344, "150 K": 0.455, "200 K": 0.534, "250 K": 0.59, "300 K": 0.633, "400 K": 0.691, "500 K": 0.726, "600 K": 0.749}}, "dielectric_response": {"method": "Perturbation theory in r²SCAN+rVV10 by our DFT code, on a shifted 2×2×2 mesh, with the ions' part from the harmonic modes at Γ. One soft mode can dominate that part in a cell.", "known_error": "These weren't themselves checked against measurements. In 356 oxide cells both constants were a median 2% above those of a method in VASP, whose static constant erred by about 25% against measured oxides. That one was 1.6 to 1.8 times too high for five of nine films with much La or Zr, and only 0.4 to 0.6 of the four highest measured constants, those of Nb₂O₅, SrTa₂O₆, LaLuO₃ and a bismuth borate.", "electronic_dielectric_constant": 3.37, "static_dielectric_constant": 11.9, "mean_born_charges_e": {"La": 3.98, "N": -2.4, "O": -2.06, "Si": 3.2}}, "run_times": ["r²SCAN+rVV10 relaxation, perturbation theory with a field and Allen–Feldman sums in our DFT code (101 atoms): 594 s on 16 vCPUs (AMD EPYC)."]}